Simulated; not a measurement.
{"formula": "La2ZrIr4Ga3", "space_group": "P-4m2", "property": "Mössbauer parameters", "of": {"nucleus": "193Ir"}, "method": {"name": "r²SCAN", "program": "dft", "known_error": "These runs use's own PAW data, which differ from the ground state's."}, "notes": ["Spin–orbit coupling is left out, which can move the gradients at and beside Ir. In our tests it moved some heavy elements' by next to nothing, and Bi's in Bi₂Se₃ by over half."], "structure": {"cell": {"a": 4.258, "c": 10.892}, "sites": [["La", "2g", 0, 0.5, 0.2727], ["Zr", "1a", 0, 0, 0], ["Ir", "1c", 0.5, 0.5, 0.5], ["Ir", "1d", 0, 0, 0.5], ["Ir", "2g", 0, 0.5, 0.8538], ["Ga", "1b", 0.5, 0.5, 0], ["Ga", "2g", 0, 0.5, 0.6186]], "relaxed_in": "r²SCAN", "starting_structure": "a calculated one from the Alexandria database"}, "values": {"sites": {"Ir1": {"isomer_shift_mm_per_s": 0.06, "quadrupole_splitting_mm_per_s": 4.77, "Vzz_1e21_V_per_m2": 30.9, "asymmetry": 0, "Vzz_axis": "along c"}, "Ir2": {"isomer_shift_mm_per_s": 0.07, "quadrupole_splitting_mm_per_s": 4.22, "Vzz_1e21_V_per_m2": 27.4, "asymmetry": 0, "Vzz_axis": "along c"}, "Ir3": {"isomer_shift_mm_per_s": 1.64, "quadrupole_splitting_mm_per_s": -5.54, "Vzz_1e21_V_per_m2": -32.8, "asymmetry": 0.77, "Vzz_axis": "along c (towards a neighbouring Ga)"}}, "mean_isomer_shift_mm_per_s": 0.85}, "ground_state": {"method": "r²SCAN", "program": "dft", "energy_above_hull_meV_per_atom": 9, "magnetic_order": "none"}, "notes_on_the_results": {"notes": ["The parameters are for atoms at rest. Velocities are for the γ ray of 73 keV. The splitting has the sign of eQVzz, for the ground level's tabulated quadrupole moment Q of +751 mb (Stone, IAEA, INDC(NDS)-0833, 2021). A site's number counts its element's sites in the structure's order.", "By Löwdin's projections in the DFT code, Ir1's d orbitals hold 8.09 electrons, and dxy + dx²−y² − (dxz + dyz)/2 − dz² is −0.15, with z along the axis of Vzz; Ir2's d orbitals hold 8.08 electrons, and dxy + dx²−y² − (dxz + dyz)/2 − dz² is −0.17, with z along the axis of Vzz; Ir3's d orbitals hold 8.11 electrons, and dxy + dx²−y² − (dxz + dyz)/2 − dz² is +0.08, with z along the axis of Vzz. These counts move charge from anions to cations, so they compare only between sites with like neighbours, and to about 0.03 electron. A positive imbalance makes Vzz more positive, but uneven p orbitals, which aren't counted, often outweigh it.", "The isomer shift is against Ir metal, from the density at the nucleus by a straight line that is fitted to the measured shifts of 7 sites. So few sites make the known error itself unsure, and five of them are complex ions, which we calculated in salts of our own choice."]}, "run_times": {"this_property": ["r²SCAN single point with electric field gradients (10 atoms, 1,960 k-points): 1.7 min on 4 vCPUs (Intel Xeon).", "r²SCAN single point with electric field gradients on a coarser k-mesh as a check (10 atoms, 968 k-points): 58 s on 4 vCPUs (Intel Xeon).", "r²SCAN single point (10 atoms, 432 k-points): 54 s on 4 vCPUs (AMD EPYC).", "Together these used 14 vCPU-minutes."]}}